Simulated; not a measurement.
{"formula": "C12H13N3O3", "space_group": "P-1", "property": "relaxed structure and formation energy", "method": {"name": "r²SCAN+rVV10", "program": "dft", "known_error": "On molecular and organic crystals with hydrogen in our tests, none with a Hubbard U, it put 14 formation energies 0.1 eV per atom below their measured enthalpies, and made volumes 5% too small, on average. Its competing phases and elements may have used any of our builds. Put on one zero, their energies agreed within 0.13 meV per atom in nine of ten, but about one magnetic run in fifty ended in another state."}, "notes": ["The hull is built from a list of measured and predicted phases of these elements, in the same method. Most of those were relaxed by a learned potential and then loosely by DFT, which in a few left the potential's cell as it was.", "The formation energy leaves out zero-point energy, which matters with so much hydrogen, and in our tests those of compounds rich in N–H bonds lay 0.06 to 0.19 eV per atom below their measured enthalpies.", "The cohesive energy is relative to free atoms, and not to free molecules.", "An organic compound can lie far above the hull and still keep, since its bonds change only over high barriers.", "The groups are judged by their atoms' distances, and leave out bonds to metals.", "A label such as C1 counts that element's sites, in the structure's order.", "The formation energy is relative to graphite, H₂ molecules, O₂ molecules and N₂ molecules.", "Our list of phases has no other structure of this formula, so none was compared."], "caution": "Some of these results are doubtful; see the notes after them.", "values": {"formation_energy_eV_per_atom": -0.255, "energy_above_hull_meV_per_atom": 179, "cohesive_energy_eV_per_atom": 4.96, "band_gap_eV": 1.73, "gap_is_direct": false, "least_direct_gap_eV": 1.77, "density_g_per_cm3": 1.51, "volume_Å3_per_atom": 8.78, "magnetic_order": "none", "covalent_groups_of_non_metals_per_formula_unit": {"C12H9N3O": 1, "H2O": 2}, "dimensions_of_bonding": 0, "is_polar": false, "nearest_neighbours_Å": {"H–O": 0.98, "H–N": 1.04, "C–H": 1.08, "C–O": 1.26, "C–N": 1.33, "C–C": 1.35}, "neighbours": {"C1, C2, C3, C8 and C10": "1 H at 1.08 Å and 2 C at 1.39 to 1.41 Å (C–C–C 119 to 121°)", "C4": "1 O at 1.26 Å, 1 N at 1.38 Å and 1 C at 1.44 Å", "C5, C9 and C12": "1 H at 1.08 Å, 1 C at 1.35 to 1.38 Å and 1 N at 1.34 to 1.37 Å (C–C–N 118 to 120°)", "C6": "3 C (1 at 1.40, 1 at 1.41 and 1 at 1.45 Å)", "C7": "1 N at 1.36 Å and 2 C at 1.44 and 1.45 Å", "C11": "2 N at 1.33 and 1.40 Å and 1 C at 1.38 Å", "H1, H3, H4, H5, H6, H8, H9 and H12": "1 C at 1.08 Å", "H2, H10 and H13": "1 O at 0.98 Å, facing 1 O at 1.77 to 1.81 Å (O–H···O 165 to 178°)", "H7": "1 O at 0.99 Å, facing 1 N at 1.78 Å (O–H···N 166°)", "H11": "1 N at 1.04 Å, facing 1 O at 1.66 Å (N–H···O 175°)", "O1": "1 C at 1.26 Å", "O2 and O3": "2 H at 0.98 to 0.99 Å (102 to 107° apart)", "N1": "3 C (1 at 1.37, 1 at 1.38 and 1 at 1.40 Å)", "N2": "2 C at 1.33 and 1.36 Å (107° apart)", "N3": "1 H at 1.04 Å and 2 C at 1.34 and 1.37 Å (C–N–C 122°)"}, "lowest_mixture_of_other_formulas": [{"formula": "NH3·H2O", "space_group": "Pbca", "share_of_atoms": 0.452, "formation_energy_eV_per_atom": -0.675}, {"formula": "C", "share_of_atoms": 0.371}, {"formula": "NH4CH2O2N", "space_group": "Ibam", "share_of_atoms": 0.177, "formation_energy_eV_per_atom": -0.731, "structure_is_from": "the Materials Project"}], "energy_above_that_mixture_meV_per_atom": 179}, "structure": {"cell": {"a": 6.61, "b": 8.842, "c": 9.577, "alpha": 95.72, "beta": 101.54, "gamma": 92.63}, "sites": [["C", "2i", 0.1641, 0.2272, 0.0653], ["C", "2i", 0.17, 0.1197, 0.1617], ["C", "2i", 0.2245, 0.3795, 0.1133], ["C", "2i", 0.1904, 0.8893, 0.3769], ["C", "2i", 0.1857, 0.6923, 0.5459], ["C", "2i", 0.235, 0.1627, 0.3097], ["C", "2i", 0.2399, 0.0508, 0.411], ["C", "2i", 0.2905, 0.4233, 0.2598], ["C", "2i", 0.2274, 0.6706, 0.6862], ["C", "2i", 0.2948, 0.3168, 0.3572], ["C", "2i", 0.2793, 0.9608, 0.6152], ["C", "2i", 0.3209, 0.9335, 0.7568], ["H", "2i", 0.1115, 0.1921, 0.9517], ["H", "2i", 0.1146, 0.2961, 0.7602], ["H", "2i", 0.1245, 0.0013, 0.1237], ["H", "2i", 0.1325, 0.6027, 0.4592], ["H", "2i", 0.2228, 0.4634, 0.038], ["H", "2i", 0.2158, 0.5589, 0.7222], ["H", "2i", 0.2788, 0.2552, 0.6731], ["H", "2i", 0.3399, 0.5416, 0.2971], ["H", "2i", 0.3462, 0.3518, 0.4711], ["H", "2i", 0.3037, 0.7707, 0.1391], ["H", "2i", 0.3312, 0.7712, 0.8968], ["H", "2i", 0.3792, 0.0232, 0.843], ["H", "2i", 0.4792, 0.286, 0.8787], ["O", "2i", 0.1365, 0.8028, 0.2606], ["O", "2i", 0.2546, 0.3293, 0.7514], ["O", "2i", 0.3956, 0.7563, 0.0709], ["N", "2i", 0.2142, 0.837, 0.5096], ["N", "2i", 0.2942, 0.0893, 0.5548], ["N", "2i", 0.2954, 0.791, 0.7893]], "relaxed_in": "r²SCAN+rVV10", "before_relaxation": {"source": "a measured one from the Crystallography Open Database", "space_group": "P-1", "cell": {"a": 6.832, "b": 9.076, "c": 9.679, "alpha": 92.14, "beta": 101.21, "gamma": 91.08}, "sites": [["C", "2i", 0.1485, 0.2197, 0.0602], ["C", "2i", 0.1611, 0.1136, 0.1597], ["C", "2i", 0.1939, 0.3662, 0.1012], ["C", "2i", 0.2005, 0.8832, 0.3841], ["C", "2i", 0.2164, 0.6891, 0.5635], ["C", "2i", 0.2191, 0.1515, 0.3026], ["C", "2i", 0.2334, 0.0402, 0.4094], ["C", "2i", 0.2506, 0.4053, 0.2416], ["C", "2i", 0.2548, 0.6687, 0.7017], ["C", "2i", 0.2635, 0.2991, 0.3427], ["C", "2i", 0.2807, 0.9499, 0.6158], ["C", "2i", 0.3204, 0.9239, 0.7549], ["H", "2i", 0.1191, 0.1887, 0.9592], ["H", "2i", 0.1192, 0.2943, 0.7492], ["H", "2i", 0.1306, 0.0131, 0.1297], ["H", "2i", 0.1729, 0.6094, 0.4861], ["H", "2i", 0.1888, 0.4374, 0.0266], ["H", "2i", 0.2485, 0.572, 0.7312], ["H", "2i", 0.2595, 0.2614, 0.6553], ["H", "2i", 0.2877, 0.5114, 0.2786], ["H", "2i", 0.2983, 0.3277, 0.4472], ["H", "2i", 0.3271, 0.7651, 0.1446], ["H", "2i", 0.3285, 0.7745, 0.8973], ["H", "2i", 0.353, 0.0035, 0.8255], ["H", "2i", 0.4772, 0.2825, 0.865], ["O", "2i", 0.1538, 0.8017, 0.274], ["O", "2i", 0.235, 0.3179, 0.7325], ["O", "2i", 0.4041, 0.7532, 0.0814], ["N", "2i", 0.229, 0.8316, 0.5172], ["N", "2i", 0.2815, 0.0766, 0.548], ["N", "2i", 0.3096, 0.785, 0.7974]]}}, "measured": ["Measured at an unlisted temperature: a = 6.832 Å, b = 9.076 Å, c = 9.679 Å, α = 92.14°, β = 101.21° and γ = 91.08° (Devillers et al., Journal of the Chemical Society, Perkin Transactions 2, 1999; COD 7213014). The relaxed volume is 7.4% smaller. In the measured cell, the relaxed fractional coordinates put the farthest atom 0.45 Å from its measured place."], "notes_on_the_results": {"notes": ["DFT reaches this structure both by itself and after a learned potential has taken the relaxation's first steps. No distortion of lower symmetry was looked for, except any that an order of spins or orbitals brings, so the crystal may be unstable against one.", "Its volume ends 7% smaller than in the measured structure from which it began. The calculation leaves out thermal and zero-point expansion.", "The strongest bonds, judged by their lengths, form separate C₁₂H₉ON₃ and H₂O groups, and the shortest contact between those is H–O at 1.66 Å. Between atoms other than H it is O–N at 2.70 Å.", "No moments survive from a start with parallel spins.", "The band gap is indirect, from the zone-boundary point k = (0, 0.5, 0) to the zone-boundary point k = (0.5, 0, 0). The least direct gap lies at the zone-boundary point k = (0, 0.5, 0). Here k is in the reciprocal axes of the conventional cell.", "In our tests on crystals of molecules, so narrow a gap in r²SCAN+rVV10 was typically 25 to 40% narrower than HSE06's, which may itself be too narrow."]}, "run_times": {"relaxation_and_ground_state": ["The learned potential PET-MAD, first guess at the structure, which DFT may not use (62 atoms): 49 s on 4 vCPUs (AMD EPYC).", "r²SCAN+rVV10 single point, 2 runs (62 atoms, 20 k-points, spin-polarised): 11 to 15 s each on 16 vCPUs (AMD EPYC).", "r²SCAN+rVV10 relaxation, 5 runs (62 atoms): from 6 s (12 k-points, 2 steps) to 36 s (20 k-points, 13 steps) on 16 vCPUs (AMD EPYC), summing to 88 s.", "r²SCAN+rVV10 single point with band energies, 2 runs (62 atoms, 24 k-points): 14 s (bands at 30 k-points) and 25 s (bands at 86 k-points) on 16 vCPUs (AMD EPYC).", "Together these used 44 vCPU-minutes."]}}